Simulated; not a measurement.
{"reaction": "LiBr → Li + Br", "what": "Loss of Br from lithium bromide as a radical, in the gas", "about": "Each species is calculated as one uncharged molecule in vacuum, in its lowest form found, whatever its form in a real solid, liquid or vapour. Molecules are chosen to fill series, and some have never been made.", "series": ["Loss of Br from MBr as a radical, in the gas", "Loss of X from LiX as a radical, in the gas"], "method": {"program": "The DFT code, in Gaussian basis sets, with all electrons and scalar relativity (X2C).", "structures": "Shapes, conformers and spins were searched with the learned potential OrbMol-v2. The lowest few of each spin were then relaxed in PBE0-D3(BJ), which also gave the harmonic vibrations. That used x2c-TZVPPall on C and H, and the energies' basis on other atoms.", "energies": "Single points on those structures, each with a search for lower electronic states, in x2c-TZVPPall (quadruple zeta from K on) with added diffuse functions, and with no counterpoise correction. Open shells are unrestricted, and so is a singlet where that lowers it. Each species has the spin that is lowest in ωB97M-V, which is the main method. ωB97M(2) is a double hybrid.", "CCSD(T)": "On restricted Hartree–Fock orbitals, in x2c-TZVPPall, plus MP2's change on going to x2c-QZVPPall with added diffuse functions. Hf to Hg instead have cc-pwCVTZ-PP and cc-pwCVQZ-PP, with core potentials. The valence is correlated, with any shells just under it, and the rest is frozen. It isn't extrapolated to a complete basis.", "thermal_terms": "An ideal gas at 1 bar, of rigid rotors with PBE0-D3(BJ)'s unscaled harmonic vibrations. The entropy of modes under about 100 cm⁻¹ is damped by Grimme's formula. Only one conformer counts, so entropies and free energies of floppy molecules are rough. All the methods share these terms, and the spin–orbit shift.", "charges_and_bond_orders": "Intrinsic charges and spin populations come from the DFT code's own form of intrinsic atomic orbitals, and bond orders are Wiberg–Mayer indices in similar orbitals.", "spin_orbit_coupling": "Only degenerate radicals' first-order lowering is counted, from their PBE0 orbitals, or for a free atom from the DFT code's built-in PBE atom."}, "check_against_measurements": "This reaction counts as unchecked, as the check had too few cases like it. On 36 measured main-group bond enthalpies (nearly all to H, halogens or alkyls, and none of them to Ga or In), ωB97M-V is off by a mean of 10 kJ/mol (3.1%), and passes the marks that were set beforehand.", "check_of_the_search": "Of 139 random reactions that were searched again, with 2.5 times the effort and other random starts, 0 of 263 species and 2 of 32 saddles came out over 4 kJ/mol lower. The largest fall in a barrier was 41 kJ/mol (13%). The reaction enthalpies moved by a mean of 0.1 kJ/mol (0.04%). That leaves out 1 whose repeat hadn't ended.", "products_less_reactants": {"enthalpy_at_298_K_kJ_per_mol": {"ωB97M-V": 406.1, "PBE0-D3(BJ)": 395.8, "r²SCAN-D4": 406.6, "ωB97M(2)": 405.4, "CCSD(T)": 407.3}, "agreement": "The 5 values agree on its sign. They span 12 kJ/mol, or 3% of ωB97M-V's.", "its_parts_kJ_per_mol": {"ωB97M-V electronic energy": 421.6, "spin–orbit shift": -15.4, "PBE0-D3(BJ) zero-point energy": -3.4, "heating to 298 K": 3.2}, "PBE0-D3(BJ)_entropy_at_298_K_J_per_mol_K": 90, "ωB97M-V_Gibbs_energy_at_1_bar_kJ_per_mol": {"298 K": 379, "500 K": 361, "700 K": 342}, "D3(BJ)_dispersion's_part_of_PBE0's_value_kJ_per_mol": 2.0}, "the_broken_bond_in_PBE0-D3(BJ)": {"ligand": "Br", "distances_Å": {"Li–Br": 2.17}, "bond_order": 0.34, "relaxed_force_constant_N_per_m": 120, "ligand's_intrinsic_charge_e": -0.86, "ligand's_Bader_charge_e": -0.92, "electronic_energy_to_part_the_unrelaxed_fragments_kJ_per_mol": 410, "their_relaxation_afterwards_kJ_per_mol": {"the rest": 0, "the ligand": 0}}, "ceilings_on_the_rate": {"method": "A rough ceiling, as no path was searched: the equilibrium constant, times the rate at which the two products would rejoin if every collision of hard spheres 5 Å across did so, and at most kT/h. A barrier to rejoining, a change of spin or the need to line up makes the real rate lower, perhaps by powers of ten. It's the forward rate alone, in the high-pressure limit, so a small molecule at a reactor's pressure can be far slower, and a surface far faster. The rates aren't checked against measurements, and an error of 10 kJ/mol changes one 8-fold at 300 °C. The methods share their entropies, whose error can be tenfold too, and isn't in the spread.", "200 °C": {"log10_of_the_rate_per_s": {"ωB97M-V": -29.9, "PBE0-D3(BJ)": -28.8, "r²SCAN-D4": -30.0, "ωB97M(2)": -29.9, "CCSD(T)": -30.1}, "spread_across_methods_in_powers_of_ten": 1.3, "in_ωB97M-V": {"set_by": "the products' parting", "ΔH_kJ_per_mol": 407, "log10_of_the_prefactor_of_exp(−ΔH/RT)_per_s": 15.0}}, "300 °C": {"log10_of_the_rate_per_s": {"ωB97M-V": -22.1, "PBE0-D3(BJ)": -21.2, "r²SCAN-D4": -22.2, "ωB97M(2)": -22.1, "CCSD(T)": -22.2}, "spread_across_methods_in_powers_of_ten": 1.0, "in_ωB97M-V": {"set_by": "the products' parting", "ΔH_kJ_per_mol": 408, "log10_of_the_prefactor_of_exp(−ΔH/RT)_per_s": 15.0}}, "400 °C": {"log10_of_the_rate_per_s": {"ωB97M-V": -16.6, "PBE0-D3(BJ)": -15.8, "r²SCAN-D4": -16.7, "ωB97M(2)": -16.6, "CCSD(T)": -16.7}, "spread_across_methods_in_powers_of_ten": 0.9, "in_ωB97M-V": {"set_by": "the products' parting", "ΔH_kJ_per_mol": 408, "log10_of_the_prefactor_of_exp(−ΔH/RT)_per_s": 15.0}}}, "species": [{"species": "LiBr", "name": "lithium bromide", "formula": "BrLi", "spin": "singlet", "starts_relaxed": {"by the learned potential": 8, "by DFT, until clearly higher": 1}, "in_PBE0-D3(BJ)": {"bonds_to_the_centre": [{"ligand": "Br", "count": 1, "distances_Å": {"Li–Br": 2.17}, "bond_order": 0.34, "relaxed_force_constant_N_per_m": 120, "ligand's_intrinsic_charge_e": -0.86}], "centre's_charge_e": {"intrinsic": 0.86, "Bader": 0.92}, "dipole_moment_D": 7.12, "highest_filled_level_eV": -6.77, "orbital_gap_eV": 5.36, "zero_point_energy_kJ_per_mol": 3.4, "entropy_at_298_K_J_per_mol_K": 224, "strongest_harmonic_infrared_bands_[cm⁻¹,km/mol]": [[566, 110]], "atoms_Å": "Li 0.000 0.000 0.000; Br -1.347 -1.680 -0.272"}}, {"species": "Li", "name": "lithium atom", "formula": "Li", "spin": "doublet", "⟨S²⟩_in_ωB97M-V": 0.75, "in_PBE0-D3(BJ)": {"centre's_intrinsic_spin_population": 1.0, "dipole_moment_D": 0.0, "highest_filled_level_eV": -3.81, "orbital_gap_eV": 3.04, "zero_point_energy_kJ_per_mol": 0.0, "entropy_at_298_K_J_per_mol_K": 139, "atoms_Å": "Li 0.000 0.000 0.000"}}, {"species": "Br", "name": "bromine atom", "formula": "Br", "smiles": "[Br]", "spin": "doublet", "⟨S²⟩_in_ωB97M-V": 0.752}], "run_times": ["search over shapes, conformers and spins, with the learned potential OrbMol-v2 (2 atoms): 10 s on 4 vCPUs (AMD EPYC).", "PBE0-D3(BJ) relaxations and vibrations, in the DFT code, 3 runs (1 to 2 atoms): 7 to 14 s each on 4 vCPUs (AMD EPYC, Intel Xeon).", "single points in four functionals, with PBE0's charges and bond orders, in the DFT code, 3 runs (1 to 2 atoms): 12 to 16 s each on 4 vCPUs (AMD EPYC, Intel Xeon).", "CCSD(T) in a triple-zeta basis, and MP2 in a quadruple-zeta one, in the DFT code, 3 runs (1 to 2 atoms): 4 to 5 s each on 4 vCPUs (AMD EPYC).", "PBE0-D3(BJ) single points of the two unrelaxed fragments, in the DFT code (1 atoms): 5 s on 4 vCPUs (AMD EPYC)."]}